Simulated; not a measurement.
{"formula": "InAl2Sb3", "space_group": "Cc", "property": "point defect", "of": {"defect": "interstitial Al"}, "method": {"name": "HSE06 supercell at one k-point, with the atoms held where r²SCAN+rVV10 left them after a search in PBEsol, and corrected for its size", "program": "VASP 6.6.1, with our DFT code for the band gap and the permittivities, and pydefect 0.10.1 for the correction", "known_error": "This sort of defect wasn't checked systematically, but donors' levels deeper than 0.1 eV were 0.3 eV from measured ones on average, and anion vacancies' 0.5 eV."}, "notes": ["Charges from +3 to +1 were calculated, in a supercell of 48 atoms whose images lie 11.7 Å apart. There, at one mean-value k-point, away from Γ, VASP relaxed seven defect structures with PBEsol, and then, with r²SCAN+rVV10, the best at each charge that the defect held. A relaxation stops, often at its first step in the second functional, once it is predicted to gain under 4 meV more in the first or 8 meV in the second, and that gain is counted. One that runs out of steps may have up to 50 meV left. The size correction (after Kumagai and Oba) uses a static permittivity of 12.8 to 12.9 by axis.", "Each charge's spin was chosen at a k-point that splits degenerate levels, and in PBEsol unless another came close there, so a higher one may be the true one. Only its likeliest places were calculated, so a lower one may have been missed. Only the nearest neighbours are listed, so longer bonds may be left out.", "A shallow level's depth isn't the hybrid's own, since the model takes its mass and permittivity from the study in r²SCAN.", "The remaining notes are on the crystal's structure and ground state.", "The gap in r²SCAN+rVV10 is typically 20 to 30% too narrow, by our tests.", "With spin–orbit coupling a gap in r²SCAN+rVV10 is usually too narrow, so it needn't be nearer the real one than the gap without."], "caution": "Some of these results are doubtful; see the notes after them.", "structure": {"cell": {"a": 7.675, "b": 13.308, "c": 7.675, "beta": 109.31}, "sites": [["In", "4a", 0, 0.0856, 0], ["Al", "4a", 0.0003, 0.253, 0.5006], ["Al", "4a", 0.0006, 0.4171, 1.0001], ["Sb", "4a", 0.1111, 0.4177, 0.3686], ["Sb", "4a", 0.1311, 0.2583, 0.8701], ["Sb", "4a", 0.1344, 0.0909, 0.3869]], "relaxed_in": "r²SCAN+rVV10", "starting_structure": "a calculated one from the Alexandria database"}, "values": {"host_band_gap_eV": 1.62, "stable_charges": [2, 1, 0], "further_charges_may_be_stable": true, "transition_levels": [{"charges": "+2/+1", "above_valence_band_eV": 0.44, "below_conduction_band_eV": 1.18}, {"charges": "+1/0", "above_valence_band_eV": 1.61, "below_conduction_band_eV": 0.01, "kind": "shallow donor"}]}, "ground_state": {"method": "r²SCAN+rVV10", "program": "our DFT code", "energy_above_hull_meV_per_atom": 1, "magnetic_order": "none"}, "notes_on_the_results": {"notes": ["VASP then ran HSE06 on three of the defect's structures and on the perfect cell, with the atoms held. Those are the states that were stable in r²SCAN or might become so, and the hybrid hasn't tested any other charge. The valence-band top is the perfect cell's highest level, moved by r²SCAN's step from its k-point to the true top, and the gap of 1.6 eV is HSE06's by our DFT code. These values leave out spin–orbit coupling, which narrows the ground state's gap by 0.21 eV.", "A charge of +3 isn't counted, since its last carriers may belong to the host, and stay near the defect only in so small a cell. But it may be a real state of the defect.", "As the Fermi level rises through the gap, the defect's charge seems to go from +3 to +2, then +1, then 0. (+3/+2) isn't settled, and came out 0.14 eV above the valence-band top and 1.48 eV below the conduction-band bottom. (+2/+1) lies 0.44 eV above the valence-band top and 1.18 eV below the conduction-band bottom. (+1/0) is shallow: no supercell had that charge, and a hydrogen-like model with a calculated band mass of 0.15 free-electron masses binds it by roughly 0.013 eV. No negative state was found to be stable in the gap.", "Counting from the valence-band top, the study from r²SCAN+rVV10's energies, in the same gap, has (+2/+1) at 0.43 eV; (+1/0) shallow, about 0.013 eV from the conduction-band bottom by a hydrogen-like model.", "At a charge of +3, it has 4 Sb at 2.74 to 2.79 Å, 2 In at 3.14 to 3.30 Å and 4 Al at 3.19 to 3.32 Å. At a charge of +2, with one unpaired electron and 32% of the atoms' spin on one Al, it has 4 Sb at 2.77 to 2.81 Å, 4 Al at 3.16 to 3.25 Å and 2 In at 3.18 to 3.28 Å. At a charge of +1, it has 4 Sb at 2.80 to 2.86 Å, 4 Al at 3.08 to 3.24 Å and 2 In at 3.26 to 3.29 Å.", "No run was made at a charge of 0, so a deeper state there isn't ruled out. No run was made at a negative charge, since the search stops where PBEsol shows no level of the defect's own for more electrons, so such a state isn't ruled out. That near the valence-band top, and at so high a charge, (+3/+2) may not lie in the gap at all, given the error of the correction for the cell's size. Not every starting structure settled in the search for a distortion that traps an electron at a charge of +3, so a lower state at a charge of +2 may have been missed."]}, "run_times": {"this_property": ["Our DFT code, r²SCAN single point, 2 runs (12 atoms): 11 s (3×3×3 k-mesh) and 29 s (5×5×5 k-mesh) on 4 vCPUs (AMD EPYC).", "Our DFT code, r²SCAN single point with band energies (12 atoms, 3×3×3 k-mesh, bands at 72 k-points): 20 s on 16 vCPUs (AMD EPYC).", "Our DFT code, r²SCAN single point with band energies, 3 runs (12 atoms): from 13 s (3×3×3 k-mesh, bands at 8 k-points) to 20 s (4×4×4 k-mesh, bands at 4 k-points) on 4 vCPUs (AMD EPYC), summing to 53 s.", "Our DFT code, HSE06 single point with band energies (12 atoms, 36 k-points, bands at 2 k-points): 2.5 min on 16 vCPUs (AMD EPYC).", "Our DFT code, r²SCAN DFPT Γ-point phonons, permittivity and Born charges with their ground state (12 atoms, 4×4×4 k-mesh, 6×6×6 k-mesh for the density and further k-points of its own for the field's response): 7.3 min on 16 vCPUs (AMD EPYC).", "pydefect, finite-size charge corrections, 13 runs: 2 to 3 s each on 4 vCPUs (AMD EPYC), summing to 29 s.", "Its runs, timed or not, include those on the perfect crystal, and the semilocal search for the defect's structures."]}}